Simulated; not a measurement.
{"film": "amorphous SnO₂", "atoms_in_a_cell": {"Sn": 52, "O": 104}, "method": "Plane-wave PAW calculations in our DFT code, on periodic amorphous cells of 52 to 72 metal atoms, which a learned potential quenched and r²SCAN relaxed. The other methods are single points there, and the nuclei are at rest. DD-PBE0 has 1/ε∞ of exact exchange, and HISS is a double range-separated hybrid. DD-RSH-CAM has Thomas and Fermi's range here, counting any filled outer d shells, which isn't fitted to ε(q) as the published method's is. In the gaps that share is 0.259 and that range 1.27 Å⁻¹, while for ε∞ DD-PBE0's share is 1.11 over r²SCAN's ε∞ of the cell. The structures are from the one k-point (¼, ¼, ¼), and the levels and masses from a 2×2×2 mesh that includes Γ. Permittivities are by perturbation theory, with the field on a shifted 2×2×2 mesh in r²SCAN, and at that one k-point in DD-PBE0, which lowered a hybrid's ε∞ by 1% in a cell of InGaZnO₄. The middle of the smooth cutoff is at 540 eV, or 510 in the hybrids and 570 in TASK, and the ageing's trials were at 330.", "film's_making": "The film is modelled by 6 cubic and periodic cells of 156 atoms, with no surface and no hydrogen of their own. They're fully oxidised (Sn at +4), so no cation dopes them, and they have no carriers. A learned potential cooled each from a melt, at 30 K/ps from 1,900 to 700 K, at no pressure. r²SCAN relaxed the cells to zero pressure, though a cube keeps a shear stress, mostly of 1 to 2 GPa, and aged them: it put a vacancy (neutral, and +2) or a proton at each O, or a hydride beside each metal atom, relaxed, undid that and relaxed again, and kept forms that were over 0.04 eV lower with no O–O or metal–metal bond. A wider search can still find lower ones. A sputtered or ALD film isn't made so, and its structure may differ.", "definitions": "The gap is from the highest filled level to the lowest empty one. The former is a localised tail state, so it isn't a Tauc gap. An edge's zero is the electrostatic potential within 0.5 Å of the O nuclei, less the free atom's, as a mean. It depends on the PAW datasets, so only changes between films in one method mean anything. Those aren't band offsets, since the zero moves with O's neighbours, as a core level does. The mass is the mean of three at the conduction band's minimum, with no carriers. The ions' part is harmonic and at fixed strain, and one soft mode can raise it greatly, so a film's is its cells' median. A metal atom is bonded to each O within 2.6 Å for Sn. The number of atoms that a state is spread over is the inverse of the sum of their shares' squares. Bragg strength is the mean of the three largest |⟨exp(ik·r)⟩|², and crystal-like atoms are counted by Steinhardt's q₆, each for the more ordered of the cations and the anions. A cell that passed 0.35 or 25% was dropped.", "known_errors": "The following tests are of the same methods in amorphous In–Ga–Zn oxides, and not in this film. In one cell of InGaZnO₄, Γ alone gave gaps within 0.05 eV (1.1%) of this mesh's in r²SCAN, TASK, HSE06, PBE0, DD-RSH-CAM and G₀W₀, and finer meshes raised r²SCAN's ε∞ by 0.4%. G₀W₀'s gap there, at Γ, was 21% wider from HSE06 than from r²SCAN. Before any ageing, eight cells of InGaZnO₄ that were three times as large had mean gaps at Γ 11 ± 4% narrower in r²SCAN and 7 ± 2% in HSE06 than eight of 168 atoms (with standard errors). So the gap isn't converged in size, probably since a larger cell holds a deeper tail state. In r²SCAN those cells were 1.3 ± 0.8% denser, and their mean bonds 0.1 to 0.2% longer. For ten cells drawn at random across the films, r²SCAN in VASP (at 600 eV, with its own PAW datasets) gave gaps at Γ 1.2 to 2.7% narrower than our DFT code's, and pressures of 0.8 to 1.1 GPa, which our DFT code's stiffnesses turn into 0.8 to 1.2% more volume. With harder datasets, at 750 eV and Γ alone, one of them had −0.6 GPa.", "lab_check": "Measured amorphous oxides with Sn, Si or Mg were compared with the nearest of our films, or with a mean of two. Films with W, Al, Hf or any other added cation weren't checked, nor were any masses, edges or permittivities. Four densities, of In–Si and In–Sn oxides, were 7.2% off in r²SCAN (root mean square), and their changes by 60% of the measured ones, which misses our bars of 5 and 50%. In–Si's three were 5 to 9% too high and In–Sn's 4% too low, but they were measured in different ways. With no bar set, ours were 16 and 21% denser than an ALD Sn–Zn oxide and SnO₂ from solution. The peaks of nine In–O, Sn–O and Zn–O bond lengths were 0.8% off (root mean square), within our bar of 2%. Against six measured gaps of oxides with Sn or Mg, HSE06's were 17 to 45% too narrow (31% on average), which misses our bar of 15%, r²SCAN's 63% and TASK's 36%, while DD-RSH-CAM's were on average 18% too wide. HISS's and DD-PBE0's were 12 and 15% off, either way (root mean squares). No method gave the changes from film to film better than guessing none, though the papers' ways of reading a gap differ by about as much as their films do. A measured gap is an extrapolated onset, which leaves out the tail states that set these.", "cell": 3, "structure_in_r²SCAN": {"cube's_side_Å": 12.7129, "positions_Å": ["Sn 9.650 1.903 9.816", "Sn 0.977 5.255 0.579", "Sn 7.610 10.075 12.519", "Sn 7.730 3.497 1.315", "Sn 3.580 3.168 0.949", "Sn 1.927 3.044 6.551", "Sn 11.521 6.867 8.420", "Sn 3.683 0.861 4.174", "Sn 12.391 10.579 0.814", "Sn 12.542 8.000 11.567", "Sn 9.939 0.696 0.601", "Sn 7.570 9.402 4.626", "Sn 12.430 7.643 4.887", "Sn 5.043 11.846 9.868", "Sn 12.617 2.418 1.750", "Sn 5.410 5.418 9.535", "Sn 5.012 8.706 8.777", "Sn 5.335 6.724 5.901", "Sn 10.990 3.805 6.837", "Sn 10.144 8.060 1.782", "Sn 5.365 3.900 3.508", "Sn 5.054 10.691 6.214", "Sn 10.659 11.140 3.887", "Sn 6.112 2.202 9.186", "Sn 2.578 6.257 8.200", "Sn 6.666 1.215 5.657", "Sn 3.546 6.713 11.803", "Sn 4.850 10.645 2.554", "Sn 12.668 1.011 5.049", "Sn 0.482 0.530 8.709", "Sn 2.224 12.289 1.565", "Sn 7.858 12.451 2.505", "Sn 8.161 8.330 9.704", "Sn 10.120 0.423 6.988", "Sn 2.270 5.469 3.920", "Sn 10.520 11.368 10.853", "Sn 2.700 8.832 4.932", "Sn 2.921 2.233 10.238", "Sn 10.658 5.183 3.181", "Sn 4.462 9.861 12.209", "Sn 1.195 9.148 8.215", "Sn 9.066 6.650 6.367", "Sn 10.210 5.534 11.745", "Sn 10.434 9.592 6.818", "Sn 7.671 6.558 3.069", "Sn 7.270 6.764 12.429", "Sn 7.179 4.228 6.809", "Sn 12.321 3.738 10.184", "Sn 1.970 8.563 1.882", "Sn 9.368 2.426 4.176", "Sn 1.452 11.189 10.566", "Sn 7.856 11.358 8.109", "O 1.514 3.607 10.513", "O 1.149 8.485 6.256", "O 11.829 8.960 8.098", "O 9.699 0.548 11.304", "O 9.613 12.598 8.881", "O 0.537 0.531 1.566", "O 4.597 3.489 9.725", "O 6.850 9.722 9.001", "O 7.807 1.120 3.951", "O 12.143 4.701 11.975", "O 8.079 0.307 6.771", "O 9.032 5.957 4.486", "O 7.744 2.176 10.234", "O 5.670 4.786 5.291", "O 11.346 7.115 3.241", "O 9.954 0.165 2.626", "O 1.161 8.440 3.733", "O 3.771 11.182 0.891", "O 10.653 3.940 4.842", "O 2.805 3.876 5.009", "O 5.213 2.140 4.404", "O 12.570 2.393 3.677", "O 3.273 11.835 3.366", "O 8.555 8.407 3.141", "O 6.890 8.499 11.418", "O 5.714 10.103 4.291", "O 1.072 9.167 10.325", "O 6.353 7.207 9.135", "O 5.916 9.691 1.024", "O 3.688 4.552 2.701", "O 8.396 11.643 0.749", "O 3.464 11.041 10.820", "O 5.565 5.926 11.552", "O 1.248 11.365 12.492", "O 9.540 3.451 2.508", "O 8.115 1.549 1.112", "O 11.110 7.018 0.197", "O 0.572 5.821 4.852", "O 7.141 6.248 6.763", "O 11.170 6.796 6.383", "O 11.136 11.916 0.066", "O 9.234 4.783 7.124", "O 1.687 0.533 10.324", "O 10.971 9.934 2.198", "O 1.780 4.608 7.687", "O 1.761 6.430 2.119", "O 12.203 11.787 9.903", "O 11.844 1.881 9.566", "O 8.860 10.235 10.881", "O 7.221 4.483 3.047", "O 11.783 4.791 8.421", "O 4.505 5.888 7.596", "O 11.495 9.717 11.743", "O 5.974 11.064 11.477", "O 3.575 1.993 12.106", "O 1.376 6.693 11.880", "O 6.470 6.600 1.485", "O 1.530 11.135 8.488", "O 2.028 1.848 8.178", "O 4.600 10.701 8.260", "O 12.206 0.201 7.012", "O 12.656 2.737 6.389", "O 3.446 6.899 4.970", "O 5.926 12.314 2.610", "O 8.836 8.612 5.991", "O 11.320 9.354 5.015", "O 0.798 7.087 8.605", "O 3.455 5.950 9.960", "O 3.104 5.021 0.076", "O 9.343 6.121 1.904", "O 3.581 9.062 3.046", "O 6.868 4.271 8.786", "O 9.470 7.371 8.337", "O 8.663 8.446 0.486", "O 7.060 10.632 6.362", "O 5.210 8.586 6.692", "O 5.033 12.685 5.660", "O 2.051 1.234 5.351", "O 8.684 6.667 10.937", "O 3.368 8.310 0.380", "O 8.589 10.973 3.801", "O 1.241 10.560 2.140", "O 4.280 8.462 10.727", "O 11.389 6.799 10.391", "O 10.255 3.805 10.512", "O 11.130 2.244 0.492", "O 7.927 2.934 5.513", "O 1.510 3.357 1.036", "O 6.052 2.420 7.182", "O 3.222 1.498 2.255", "O 0.354 8.627 0.726", "O 12.192 4.568 2.004", "O 5.628 3.197 1.511", "O 8.320 4.764 12.596", "O 10.545 1.239 5.211", "O 9.950 2.316 7.761", "O 12.402 11.979 4.181", "O 6.494 7.523 4.431", "O 4.473 1.007 9.619", "O 3.151 10.468 5.827", "O 9.332 10.044 8.399", "O 6.635 12.645 8.980", "O 3.062 8.248 8.205", "O 10.130 11.374 5.996"], "greatest_shear_stress_from_being_held_cubic_GPa": 1.2}, "network_in_r²SCAN": {"percent_of_atoms_by_their_number_of_bonds": {"Sn": {"5": 25, "6": 73, "7": 2}, "O": {"2": 12, "3": 87, "4": 1}}, "bonds'_quartiles_Å": {"Sn–O": [2.015, 2.066, 2.122]}, "percent_of_linked_polyhedra_that_share": {"a corner": 74, "an edge": 25, "a face": 1}, "radius_of_a_cell's_widest_void_to_the_nuclei_Å": 2.7, "Bragg_strength": 0.14, "percent_of_crystal-like_atoms": 0, "mean_Bader_charges_e": {"Sn": 2.57, "O": -1.28}}, "edge_states_in_HSE06": {"highest_filled": {"atoms_that_it_is_spread_over": 4, "percent_on": {"Sn": 3, "O": 97}}, "lowest_empty": {"atoms_that_it_is_spread_over": 128, "percent_on": {"Sn": 44, "O": 56}}}, "warnings_on_these_values": ["DD-PBE0's ε∞: coarse_field_mesh"], "values": {"gap, in eV": {"r²SCAN": 1.1, "TASK": 1.9, "HSE06": 2.09, "HISS": 3.09, "DD-PBE0": 2.88, "DD-RSH-CAM": 3.67}, "valence edge against a reference at the O atoms, in eV": {"r²SCAN": -10.17, "TASK": -10.7, "HSE06": -10.93, "HISS": -12.01, "DD-PBE0": -11.42, "DD-RSH-CAM": -12.2}, "conduction edge against a reference at the O atoms, in eV": {"r²SCAN": -9.07, "TASK": -8.8, "HSE06": -8.84, "HISS": -8.93, "DD-PBE0": -8.53, "DD-RSH-CAM": -8.53}, "electron's effective mass, in m₀": {"r²SCAN": 0.237, "TASK": 0.277, "HSE06": 0.247}, "optical permittivity ε∞": {"r²SCAN": 4.23, "DD-PBE0": 3.83}, "ions' part of the static permittivity": {"r²SCAN": 8.9}, "density, in g/cm³": {"r²SCAN": 6.33}, "mean Sn–O bond, in Å": {"r²SCAN": 2.077}, "mean number of bonds of Sn": {"r²SCAN": 5.77}, "mean number of bonds of O": {"r²SCAN": 2.88}}, "ageing_in_r²SCAN": {"trials": 1006, "distinct_lower_forms_found,_summed_over_their_rounds": 15, "lower_forms_taken": 3, "each_cell's_fall_in_energy_eV": [2.07], "like_trials_afterwards_at_random_sites": 24, "falls_of_over_0.04_eV_in_those": []}, "note_on_the_runs": "A run of the ageing, or of its test, holds up to about 50 relaxations, of which only the longest gives the steps and atoms below. A figure in a warning there is one run's.", "run_times": ["anneals by molecular dynamics, and relaxations with a learned potential, and not DFT, 3 runs (156 atoms): 68 to 563 s each on one shared H100.", "r²SCAN relaxation of the atoms and the volume, in our DFT code, 4 runs (156 atoms): 52 to 86 s each on 16 vCPUs (AMD EPYC, Intel Xeon).", "rough r²SCAN relaxations that age the cell, in our DFT code, 337 runs (155 to 157 atoms): 137 to 1,662 s each on 8 vCPUs (AMD EPYC, Intel Xeon).", "r²SCAN relaxations of the ageing's lower forms, in our DFT code, 3 runs (156 atoms): 56 to 482 s each on 16 vCPUs (Intel Xeon).", "permittivities by perturbation theory, in r²SCAN and then DD-PBE0, in our DFT code (156 atoms): 87 s on one H100.", "single points in r²SCAN, TASK, HSE06, HISS, DD-PBE0, DD-RSH-CAM, with the search for lower states, in our DFT code (156 atoms): 187 s on one H100.", "effective masses by perturbation theory, in r²SCAN, TASK and HSE06, in our DFT code (156 atoms): 43 s on one H100.", "r²SCAN relaxations that test the cell's ageing, in our DFT code (155 atoms): 1,866 s on 16 vCPUs (AMD EPYC)."]}